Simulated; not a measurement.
{"formula": "Zr4MnNi", "space_group": "I422", "property": "relaxed structure and formation energy", "method": {"name": "r²SCAN", "program": "dft", "known_error": "On magnetic metals in our tests, it missed measured formation enthalpies by 0.08 eV per atom and volumes by 2% on average. Its competing phases and elements may have used any of our builds. Put on one zero, their energies agreed within 0.13 meV per atom in nine of ten, but about one magnetic run in fifty ended in another state."}, "notes": ["A learned potential took the relaxation's first steps, and DFT finished it. No distortion of lower symmetry was looked for, except any that an order of spins or orbitals brings, so the crystal may be unstable against one.", "The hull is built from a list of measured and predicted phases of these elements, in the same method. Most of those were relaxed by a learned potential and then loosely by DFT, which in a few left the potential's cell as it was.", "In our tests the cohesive energies of 22 transition metals missed by 0.4 eV per atom on average, and a compound carries its elements' errors in proportion.", "The states at the Fermi level are averaged over about 0.1 eV.", "Our list of phases has no other structure of this formula, so none was compared.", "r²SCAN can give a metal moments that are too large, or that the real one lacks, and can choose the wrong order."], "caution": "Some of these results are doubtful; see the notes after them.", "structure": {"cell": {"a": 6.61, "c": 5.274}, "sites": [["Zr", "8j", 0.3371, 0.8371, 0.25], ["Mn", "2a", 0, 0, 0], ["Ni", "2b", 0, 0, 0.5]], "relaxed_in": "r²SCAN", "before_relaxation": {"source": "a calculated one from the Alexandria database", "space_group": "I422", "cell": {"a": 6.504, "c": 5.376}, "sites": [["Zr", "8j", 0.3348, 0.8348, 0.25], ["Mn", "2a", 0, 0, 0], ["Ni", "2b", 0, 0, 0.5]]}}, "values": {"formation_energy_eV_per_atom": -0.143, "energy_above_hull_meV_per_atom": 52, "cohesive_energy_eV_per_atom": 5.25, "band_gap_eV": 0.0, "states_at_fermi_level_per_eV_per_atom": 1.2, "unenhanced_sommerfeld_coefficient_mJ_per_K2_per_mol_of_atoms": 2.83, "density_g_per_cm3": 6.9, "volume_Å3_per_atom": 19.2, "magnetic_order": "antiferromagnetic", "kind_of_order_is_decided_in_this_method": true, "net_moment_μB_per_formula_unit": 0.0, "dimensions_of_bonding": 3, "is_polar": false, "nearest_neighbours_Å": {"Mn–Ni": 2.64, "Zr–Ni": 2.8}, "neighbours": {"Zr": "2 Ni at 2.80 Å, 2 Mn at 2.80 Å and 11 Zr at 3.05 to 3.50 Å", "Mn": "2 Ni at 2.64 Å and 8 Zr at 2.80 Å", "Ni": "2 Mn at 2.64 Å and 8 Zr at 2.80 Å"}, "lowest_mixture_of_other_formulas": [{"formula": "Zr2Ni", "space_group": "I4/mcm", "share_of_atoms": 0.5, "formation_energy_eV_per_atom": -0.305, "structure_is_from": "the Materials Project"}, {"formula": "ZrMn2", "space_group": "P6_3/mmc", "share_of_atoms": 0.25, "formation_energy_eV_per_atom": -0.171, "structure_is_from": "the Materials Project"}, {"formula": "Zr", "share_of_atoms": 0.25}], "energy_above_that_mixture_meV_per_atom": 52}, "notes_on_the_results": {"notes": ["In a separate calculation of its elastic constants at 0 K, a strain lowered the structure's energy, so it came out mechanically unstable. These values are for it undistorted.", "The formation energy is relative to ω-Zr (lower in r²SCAN than its usual form), antiferromagnetic δ-Mn (lower in r²SCAN than its usual form) and ferromagnetic fcc Ni.", "In its magnetic order, a distortion strains the crystal by up to 1.8% and shifts atoms by up to 0.03 Å, which is averaged out in the structure that is given."]}, "run_times": {"relaxation_and_ground_state": ["The learned potential PET-OMat, first guess at the structure, which DFT may not use (6 atoms): 9 s on 4 vCPUs (AMD EPYC).", "r²SCAN single point, 6 runs (spin-polarised): from 11 s (6 atoms, 5×5×5 k-mesh) to 53 s (12 atoms, 180 k-points, light settings) on 4 vCPUs (AMD EPYC), summing to 2.6 min.", "r²SCAN single point, 7 runs (spin-polarised): from 16 s (12 atoms, 180 k-points, light settings) to 55 s (24 atoms, 128 k-points, light settings) on 16 vCPUs (AMD EPYC), summing to 4.4 min.", "r²SCAN relaxation, 2 runs (spin-polarised, 6 steps): 13 s (6 atoms, 7×7×7 k-mesh) and 46 s (12 atoms, 180 k-points) on 16 vCPUs (AMD EPYC).", "r²SCAN single point with band energies (12 atoms, 384 k-points, bands at 210 k-points, spin-polarised): 75 s on 16 vCPUs (AMD EPYC).", "Together these used 2.0 vCPU-hours."]}}